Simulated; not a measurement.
{"formula": "Tl5AuBr8", "space_group": "I-4", "property": "Bader charges", "method": {"name": "r²SCAN+rVV10, with Bader's analysis of the density", "program": "our DFT code", "known_error": "In our tests on over 100 crystals, our DFT code's and VASP's mean charges of an element differed by 0.01 e in the median, and by about 0.3 e at most, in perchlorates, where our DFT code's match a calculation with all the electrons."}, "notes": ["Sites are numbered by element in the order of the structure's list, and are given only where an element's atoms differ by 0.05 e or more.", "A Bader charge is not an oxidation state: in a salt it's usually smaller, and in an alloy it also counts how the atoms share the space.", "Our own script averages the atoms' charges, and gives any maximum of the density on a bond between two like atoms of a non-metal or metalloid to those atoms.", "The values leave out spin–orbit coupling."], "caution": "The crystal's structure or ground state is in some doubt; see the notes after the results.", "values": {"mean_charges_e": {"Tl": 0.67, "Au": 0.55, "Br": -0.49}, "charges_of_unlike_sites_e": {"Br1": -0.34, "Br2": -0.63}, "mean_basin_volumes_Å3": {"Tl": 32.2, "Au": 23.1, "Br": 34.1}}, "structure": {"cell": {"a": 9.35, "c": 10.455}, "sites": [["Tl", "2a", 0, 0, 0], ["Tl", "8g", 0.1089, 0.2574, 0.6002], ["Au", "2c", 0, 0.5, 0.25], ["Br", "8g", 0.0579, 0.2435, 0.2579], ["Br", "8g", 0.0743, 0.3101, 0.8989]], "relaxed_in": "r²SCAN+rVV10", "starting_structure": "a calculated one from the Alexandria database"}, "ground_state": {"method": "r²SCAN+rVV10", "program": "our DFT code", "energy_above_hull_meV_per_atom": 42, "magnetic_order": "none"}, "notes_on_the_results": {"notes": ["The remaining notes are on the crystal's structure and ground state.", "In r²SCAN+rVV10, a gap as narrow as this crystal's is often half the real one, or less."]}, "run_times": {"this_property": ["Our DFT code, r²SCAN+rVV10 single point with Bader charges (14 atoms, 96 k-points): 52 s on 4 vCPUs (Intel Xeon)."]}}